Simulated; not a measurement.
{"material": "amorphous SiO₂/largely crystalline HfO₂ with an oxide layer of 75% Mg and 25% Ba", "family": "dipole layers between amorphous silica and largely crystalline hafnia", "design": {"dopant": "Mg", "codopant": "Ba", "share": 25}, "added_cations_1e14_per_cm2": {"Ba": 1.81, "Mg": 5.44}, "method": "Learned potentials made this structure. NEP89 quenched the two films, and PET-MAD relaxed them, and then, with every mass set to 25 u, melted the middle of the stack at 5000 K, held it at 3200 K for 4.5 ps, cooled it to 1400 K in 9 ps and then to 100 K, and relaxed it. r²SCAN at 500 eV (PAW, Γ point, dipole correction) then relaxed it for up to 12 steps, towards 0.12 eV/Å. Atoms tagged 0 stayed where the potentials put them, and those tagged 2 moved as one body. The undoped stacks' and crystalline oxides' values were calculated beforehand in the DFT code, with the same PAW files. A threshold shift is the vacuum step of a blank, which is the same stack with a layer of HfO₂, less this stack's.", "check_against_measurements": "This method missed its check: for six elements, differences between mean shifts were 0.32 V off, where 0.25 was allowed and predicting no change gives 0.44. That supports a large change's direction, and not its size. The other quantities are unchecked. No measured shift was compared for Ba.", "limits": "There is no silicon channel, gate metal or fixed charge, and the layer was put at the interface by hand. The potentials have no explicit long-range electrostatics. PET-MAD's energies favour large dipoles more than r²SCAN's do, so it probably exaggerates differences between layers. The slab's free faces can set its gap. The melt's height is fixed by an assumed volume for each oxide, which the added thickness mostly repeats.", "note": "This is one small glass. Its step scatters from glass to glass by 0.6 to 1.2 V, depending on the layer, so only the mean of many is a prediction. A state's shares are as the DFT code divides it among the atoms, and another division would give other shares.", "zero_of_the_shifts": "The blank only adds HfO₂ to HfO₂, which should shift nothing, yet its vacuum step lies 0.26 ± 0.05 V from that of the stack with no layer, for an unknown cause. So the zero of these shifts is unsure by about that much, and those from the blank were mostly more negative than the measured ones.", "threshold_shift_of_all_cells_V": {"mean": -0.705, "standard_error": 0.079, "cells": 128, "mean_from_the_stack_with_no_layer": -0.441}, "r2SCAN": {"vacuum_step_hafnia_less_silica_eV": -1.533, "slab_gap_eV": 3.794, "highest_filled_state_shares": {"O": 0.95, "Si": 0.03, "Hf": 0.01, "Mg": 0.01, "Ba": 0.0}, "lowest_empty_state_shares": {"O": 0.4, "Si": 0.01, "Hf": 0.6, "Mg": 0.0, "Ba": 0.0}, "threshold_shift_V": 0.119, "largest_force_left_eV_per_angstrom": 0.054, "dopants": {"Ba": {"effective_coordination_number": 6.71, "oxygen_bond_angstrom": 2.854, "share_of_its_oxygens_on_Si": 0.59, "share_of_its_oxygens_on_Hf": 0.47}, "Mg": {"effective_coordination_number": 3.71, "oxygen_bond_angstrom": 1.955, "share_of_its_oxygens_on_Si": 0.56, "share_of_its_oxygens_on_Hf": 0.5}}, "Si_O_Si_bridges": 39, "oxygens_on_one_Si": 19, "O_O_bonds": 0}, "structure_from_the_learned_potentials": {"cell_angstrom": [10.5, 10.5, 28.0], "elements": "O O O O O Si Si O Si Si Si O Si Si O O O Si O Si Si O O Si Si Si O O O O O Si O O O O O O O O Si O O O Si O O O O O O O O Si O O O Si Si O Si Si Si O Si O Si O O O O O Hf O O O Hf O Hf O O O O O O O Hf O O O Hf Hf O O O O Hf O O O O O O Hf Hf O Hf O Hf O O Hf O O Hf Hf O O Hf O Hf O Hf O Hf O Hf O O Hf O Hf O O Hf O O O O O O O Hf Hf O O Mg Mg Mg O Mg O O O Ba Mg Ba O O Mg", "tags": "1010110000001111001011010011000100110011101000010101110010110100101101102112222212121122122122212121111111122221112221122112111222121212212112111111111111111111", "positions_angstrom": [[9.921, 7.358, 10.785], [6.463, 9.793, 5.192], [9.681, 3.334, 13.926], [7.145, 3.904, 5.572], [4.625, 5.968, 14.874], [9.332, 0.754, 8.943], [5.062, 9.721, 6.03], [4.737, 3.018, 6.116], [2.286, 0.317, 6.109], [1.471, 7.931, 7.378], [6.609, 5.971, 8.465], [3.157, 4.156, 7.846], [4.133, 5.624, 13.339], [9.684, 5.829, 11.423], [1.202, 8.161, 8.968], [5.549, 5.36, 12.443], [5.326, 6.929, 8.09], [5.747, 4.28, 6.307], [3.058, 4.416, 13.452], [3.699, 2.698, 7.305], [0.271, 8.639, 10.197], [4.976, 2.131, 11.214], [3.79, 0.089, 5.473], [6.716, 6.201, 11.684], [8.681, 3.822, 6.14], [6.807, 9.943, 8.459], [9.85, 9.926, 9.758], [4.272, 8.65, 10.793], [4.597, 8.189, 5.92], [6.177, 4.528, 7.858], [0.676, 4.201, 8.484], [3.822, 2.028, 10.092], [8.748, 3.639, 7.76], [8.982, 10.395, 5.252], [8.206, 5.756, 12.19], [6.7, 5.911, 10.076], [1.889, 9.407, 6.821], [8.011, 6.479, 7.744], [9.673, 2.176, 9.696], [7.69, 0.762, 8.926], [2.214, 4.441, 9.154], [4.516, 2.015, 8.524], [6.728, 2.477, 18.267], [9.978, 0.842, 7.469], [9.97, 1.032, 5.853], [5.452, 10.163, 7.569], [8.366, 7.775, 5.43], [2.672, 3.197, 10.124], [2.732, 6.909, 7.126], [1.396, 9.09, 11.324], [0.962, 0.732, 5.245], [2.877, 0.096, 13.105], [2.89, 0.709, 10.534], [1.912, 0.177, 11.743], [9.45, 2.54, 5.493], [2.49, 1.681, 6.983], [7.405, 5.867, 15.484], [7.912, 9.303, 5.771], [5.738, 8.982, 11.173], [6.629, 9.122, 9.803], [9.066, 6.73, 6.484], [7.953, 7.41, 15.681], [4.341, 6.862, 6.781], [4.889, 5.607, 5.876], [3.138, 0.715, 18.802], [9.337, 5.275, 5.802], [9.77, 3.696, 9.028], [6.092, 10.206, 12.222], [0.046, 7.358, 6.814], [2.365, 5.82, 9.883], [9.365, 4.682, 10.262], [7.828, 9.237, 7.404], [9.584, 9.367, 21.268], [1.507, 3.647, 17.637], [4.611, 4.143, 17.12], [0.197, 0.617, 20.989], [6.916, 7.617, 22.359], [5.764, 2.367, 22.798], [4.325, 2.365, 21.279], [2.956, 9.359, 22.741], [9.428, 9.33, 19.089], [0.512, 5.868, 22.804], [3.789, 0.899, 17.182], [5.765, 5.87, 22.798], [0.351, 5.422, 12.432], [9.125, 2.342, 19.217], [6.917, 4.118, 22.364], [2.955, 5.862, 22.752], [3.887, 9.646, 18.971], [0.198, 4.115, 20.992], [9.582, 2.367, 21.271], [2.852, 7.479, 18.721], [2.919, 0.616, 20.794], [5.445, 4.115, 20.983], [2.956, 2.358, 22.757], [1.068, 10.236, 15.653], [9.583, 5.867, 21.267], [3.762, 2.231, 19.208], [0.513, 2.364, 22.808], [3.99, 9.521, 15.453], [4.553, 1.74, 14.7], [6.43, 0.464, 16.667], [1.407, 8.24, 17.604], [5.459, 2.331, 16.429], [0.295, 5.184, 17.429], [3.35, 6.897, 12.766], [0.299, 9.919, 17.513], [5.446, 7.613, 20.973], [4.328, 5.863, 21.278], [2.922, 7.603, 20.793], [8.204, 2.371, 22.736], [7.996, 7.661, 18.645], [6.903, 5.87, 18.274], [1.557, 2.28, 14.587], [1.665, 7.612, 22.378], [1.663, 4.112, 22.384], [8.172, 4.117, 20.78], [4.168, 5.849, 19.214], [5.524, 6.014, 16.635], [8.172, 0.621, 20.779], [6.913, 0.618, 22.362], [9.124, 4.141, 17.03], [2.785, 0.764, 15.137], [8.204, 9.368, 22.729], [3.11, 4.164, 18.644], [8.499, 0.654, 13.708], [7.856, 0.704, 18.599], [2.92, 4.105, 20.8], [0.514, 9.365, 22.806], [4.329, 9.364, 21.27], [9.411, 5.797, 19.111], [1.665, 0.613, 22.38], [1.563, 0.546, 18.49], [0.2, 7.618, 20.984], [8.028, 4.043, 18.687], [5.765, 9.367, 22.792], [8.204, 5.871, 22.731], [9.09, 0.52, 17.037], [8.175, 7.615, 20.777], [4.224, 7.493, 17.251], [7.042, 2.825, 15.406], [5.443, 0.617, 20.977], [1.086, 4.184, 13.946], [5.1, 9.458, 17.06], [6.571, 7.976, 16.463], [0.816, 5.445, 15.494], [7.964, 1.034, 15.504], [10.362, 1.402, 13.814], [7.675, 9.452, 13.199], [0.6, 0.983, 12.094], [8.419, 4.176, 15.182], [6.808, 9.334, 18.708], [1.746, 5.84, 18.723], [6.611, 7.799, 11.986], [7.714, 2.418, 11.902], [2.928, 7.326, 10.918], [2.106, 7.823, 14.81], [9.07, 7.499, 16.905], [8.391, 8.224, 14.422], [4.661, 0.979, 12.774]]}, "structure_after_r2SCAN": {"cell_angstrom": [10.5, 10.5, 28.0], "elements": "O O O O O Si Si O Si Si Si O Si Si O O O Si O Si Si O O Si Si Si O O O O O Si O O O O O O O O Si O O O Si O O O O O O O O Si O O O Si Si O Si Si Si O Si O Si O O O O O Hf O O O Hf O Hf O O O O O O O Hf O O O Hf Hf O O O O Hf O O O O O O Hf Hf O Hf O Hf O O Hf O O Hf Hf O O Hf O Hf O Hf O Hf O Hf O O Hf O Hf O O Hf O O O O O O O Hf Hf O O Mg Mg Mg O Mg O O O Ba Mg Ba O O Mg", "tags": "1010110000001111001011010011000100110011101000010101110010110100101101102112222212121122122122212121111111122221112221122112111222121212212112111111111111111111", "positions_angstrom": [[9.774, 7.395, 10.69], [6.463, 9.793, 5.192], [9.614, 3.327, 13.566], [7.145, 3.904, 5.572], [4.468, 5.925, 14.622], [9.312, 0.777, 8.93], [5.062, 9.721, 6.03], [4.737, 3.018, 6.116], [2.286, 0.317, 6.109], [1.471, 7.931, 7.378], [6.609, 5.971, 8.465], [3.157, 4.156, 7.846], [4.054, 5.557, 13.085], [9.6, 5.866, 11.336], [1.193, 8.148, 8.966], [5.523, 5.218, 12.315], [5.326, 6.929, 8.09], [5.747, 4.28, 6.307], [2.97, 4.367, 13.143], [3.699, 2.698, 7.305], [0.192, 8.632, 10.141], [4.902, 2.081, 11.153], [3.79, 0.089, 5.473], [6.659, 6.153, 11.644], [8.681, 3.822, 6.14], [6.807, 9.943, 8.459], [9.802, 9.922, 9.702], [4.198, 8.731, 10.569], [4.597, 8.189, 5.92], [6.177, 4.528, 7.858], [0.676, 4.201, 8.484], [3.761, 1.997, 10.031], [8.748, 3.639, 7.76], [8.982, 10.395, 5.252], [8.16, 5.765, 12.16], [6.709, 5.87, 10.051], [1.889, 9.407, 6.821], [8.011, 6.479, 7.744], [9.651, 2.192, 9.681], [7.665, 0.778, 8.928], [2.202, 4.423, 9.135], [4.516, 2.015, 8.524], [6.627, 2.445, 17.871], [9.978, 0.842, 7.469], [9.97, 1.032, 5.853], [5.452, 10.163, 7.569], [8.366, 7.775, 5.43], [2.626, 3.173, 10.1], [2.732, 6.909, 7.126], [1.318, 9.055, 11.272], [0.962, 0.732, 5.245], [2.789, 0.056, 12.9], [2.823, 0.659, 10.339], [1.846, 0.164, 11.556], [9.45, 2.54, 5.493], [2.49, 1.681, 6.983], [7.261, 5.832, 15.115], [7.912, 9.303, 5.771], [5.654, 8.937, 11.058], [6.665, 9.063, 9.77], [9.066, 6.73, 6.484], [7.876, 7.344, 15.308], [4.341, 6.862, 6.781], [4.889, 5.607, 5.876], [3.025, 0.667, 18.431], [9.337, 5.275, 5.802], [9.767, 3.702, 9.015], [6.024, 10.152, 12.093], [0.046, 7.358, 6.814], [2.348, 5.814, 9.817], [9.301, 4.705, 10.203], [7.828, 9.237, 7.404], [9.476, 9.322, 20.832], [1.378, 3.583, 17.262], [4.52, 4.093, 16.744], [0.089, 0.572, 20.553], [6.808, 7.571, 21.923], [5.657, 2.322, 22.362], [4.217, 2.32, 20.843], [2.848, 9.313, 22.305], [9.329, 9.273, 18.658], [0.404, 5.822, 22.368], [3.712, 0.851, 16.828], [5.657, 5.825, 22.362], [0.333, 5.535, 12.278], [9.03, 2.297, 18.785], [6.809, 4.072, 21.928], [2.847, 5.816, 22.316], [3.776, 9.608, 18.583], [0.09, 4.07, 20.556], [9.474, 2.322, 20.835], [2.754, 7.45, 18.293], [2.811, 0.57, 20.358], [5.337, 4.07, 20.547], [2.848, 2.312, 22.321], [0.906, 10.206, 15.234], [9.475, 5.822, 20.831], [3.65, 2.189, 18.795], [0.405, 2.319, 22.372], [3.877, 9.48, 15.099], [4.412, 1.727, 14.406], [6.346, 0.441, 16.269], [1.323, 8.216, 17.172], [5.374, 2.315, 16.057], [0.183, 5.144, 17.054], [3.38, 6.867, 12.472], [0.192, 9.871, 17.093], [5.338, 7.568, 20.537], [4.22, 5.818, 20.842], [2.814, 7.558, 20.357], [8.096, 2.325, 22.3], [7.88, 7.647, 18.227], [6.82, 5.823, 17.92], [1.466, 2.265, 14.342], [1.557, 7.567, 21.942], [1.555, 4.067, 21.948], [8.065, 4.072, 20.344], [4.077, 5.808, 18.771], [5.418, 5.984, 16.33], [8.064, 0.576, 20.343], [6.805, 0.572, 21.926], [9.015, 4.099, 16.606], [2.658, 0.745, 14.893], [8.096, 9.322, 22.293], [2.997, 4.118, 18.221], [8.456, 0.628, 13.373], [7.752, 0.67, 18.182], [2.812, 4.059, 20.364], [0.406, 9.319, 22.37], [4.222, 9.318, 20.834], [9.333, 5.728, 18.702], [1.557, 0.568, 21.944], [1.463, 0.496, 18.057], [0.093, 7.572, 20.548], [7.933, 4.001, 18.266], [5.657, 9.322, 22.356], [8.097, 5.826, 22.295], [8.99, 0.478, 16.633], [8.067, 7.57, 20.341], [4.183, 7.499, 16.899], [6.931, 2.808, 14.977], [5.335, 0.572, 20.541], [1.024, 4.154, 13.67], [5.007, 9.436, 16.673], [6.533, 7.957, 16.113], [0.767, 5.445, 15.165], [7.871, 1.039, 15.129], [10.291, 1.387, 13.536], [7.683, 9.423, 12.902], [0.55, 1.002, 11.835], [8.307, 4.176, 14.769], [6.699, 9.316, 18.33], [1.666, 5.808, 18.288], [6.436, 7.732, 11.917], [7.525, 2.462, 11.699], [2.878, 7.39, 10.693], [1.923, 7.83, 14.334], [8.999, 7.392, 16.524], [8.386, 8.142, 14.063], [4.589, 0.866, 12.626]]}, "run_times": ["melt and quench of 2 cells with the learned potential PET-MAD, 64 runs (160 atoms): 1,922 to 4,741 s each on 4 vCPUs (AMD EPYC, Intel Xeon).", "r²SCAN relaxation, 128 runs (160 atoms): 96 to 1,049 s each on 16 vCPUs (AMD EPYC, Intel Xeon).", "HSE06 single point, 4 runs (160 atoms): 416 to 700 s each on 16 vCPUs (AMD EPYC, Intel Xeon)."]}